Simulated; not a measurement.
{"formula": "BaMnSbF", "space_group": "P4/nmm", "property": "phonon spectrum", "method": {"name": "harmonic phonons by finite displacements in r²SCAN+rVV10", "program": "The DFT code for the forces and phonopy 4.13 for the interpolation, with our own scripts for the force constants and sums", "known_error": "In our tests of r²SCAN on magnetic insulators, mostly with a U, the highest optical frequency at Γ, without any longitudinal shift, was typically 1% from the measured one and at worst 35% (17 crystals), and the entropy, which lacks the spins' part, up to 22% too low (4)."}, "notes": ["The force constants are from frozen waves at 6 distinct wavevectors, on a superlattice that is at least 8 Å across.", "The LO–TO splitting is from Born charges and ε∞ found by perturbation theory with PBEsol+U, on the crystal as relaxed in PBEsol+U, with a U of 3.9 eV on Mn, so the longitudinal modes and the highest frequency are less sure than the rest.", "The optical frequencies at Γ are without the shift of the longitudinal modes.", "On a superlattice under 10 Å across the displacements may be off by 5% or more, since it has few of the long waves on which they rest.", "The sums over the modes are given whether or not the crystal survives to each temperature, and leave out anharmonicity, thermal expansion and the spins' part.", "An instability between the calculated wavevectors could be missed, as could a weak one to a uniform strain.", "The Debye temperature is that of a Debye spectrum with the same mean frequency, and can lie far from the usual one, which rests on the sound waves.", "The dispersion's lines are in the reciprocal axes of the conventional cell, and run from Γ up to the wave that doubles the primitive cell. A point with * is interpolated, which is least sure for the lowest branches, and can make a real mode imaginary. At ζ = 0 the longitudinal modes have their shift for that direction. On a superlattice under 10 Å across, a low mode with * can be off by half or more, as one was in our test of HfVGe.", "The values leave out spin–orbit coupling.", "The remaining notes are on the crystal's structure and ground state.", "Without a U, the gap in r²SCAN+rVV10 of a compound with moments on an open d shell can be several times too narrow.", "With spin–orbit coupling a gap in r²SCAN+rVV10 is usually too narrow, so it needn't be nearer the real one than the gap without.", "r²SCAN+rVV10 can choose the wrong magnetic order, or give one to a crystal that really has none."], "values": {"has_imaginary_modes": false, "highest_frequency_cm-1": 325, "optical_frequencies_at_gamma_cm-1": [71, 71, 74, 74, 75, 98, 98, 113, 140, 159, 182, 182, 184, 184, 205, 208, 208, 208, 241, 241, 251], "highest_longitudinal_frequency_at_gamma_cm-1": 322, "frequencies_at_zone_boundary_cm-1": {"Z": [41, 41, 41, 41, 49, 57, 88, 88, 95, 95, 130, 134, 159, 182, 182, 184, 184, 205, 208, 208, 215, 241, 241, 325], "X": [53, 53, 70, 70, 76, 76, 84, 84, 117, 117, 132, 132, 168, 168, 181, 181, 198, 198, 213, 213, 224, 224, 249, 249], "R": [65, 65, 68, 68, 70, 70, 76, 76, 122, 122, 132, 132, 168, 168, 181, 181, 198, 198, 212, 212, 224, 224, 250, 250], "M": [75, 75, 77, 77, 88, 88, 92, 92, 122, 122, 140, 140, 151, 151, 181, 181, 195, 195, 201, 201, 207, 207, 274, 274], "A": [79, 79, 80, 80, 84, 84, 88, 88, 129, 129, 134, 134, 151, 151, 182, 182, 195, 195, 202, 202, 207, 207, 273, 273]}, "dispersion_cm-1": {"(ζ, 0, 0)": {"ζ = 0": [0, 0, 0, 71, 74, 74, 75, 75, 98, 98, 113, 140, 159, 182, 184, 184, 189, 205, 208, 208, 240, 241, 241, 251], "ζ = 1/8*": [20, 25, 37, 66, 72, 72, 74, 86, 97, 104, 116, 137, 158, 181, 183, 184, 191, 206, 207, 210, 238, 240, 242, 246], "ζ = 1/4*": [39, 48, 60, 64, 70, 73, 74, 92, 100, 117, 120, 132, 157, 180, 181, 183, 194, 203, 210, 213, 224, 236, 245, 246], "ζ = 3/8*": [54, 56, 58, 69, 74, 75, 83, 87, 111, 117, 128, 133, 161, 175, 181, 182, 196, 200, 213, 215, 218, 231, 247, 249], "ζ = 1/2": [53, 53, 70, 70, 76, 76, 84, 84, 117, 117, 132, 132, 168, 168, 181, 181, 198, 198, 213, 213, 224, 224, 249, 249]}, "(ζ, ζ, 0)": {"ζ = 0": [0, 0, 0, 71, 74, 74, 75, 75, 98, 98, 113, 140, 159, 182, 184, 184, 189, 205, 208, 208, 240, 241, 241, 251], "ζ = 1/8*": [31, 35, 49, 62, 71, 73, 81, 87, 101, 103, 118, 134, 155, 181, 184, 184, 194, 199, 205, 216, 233, 235, 245, 248], "ζ = 1/4*": [55, 58, 63, 64, 80, 88, 92, 97, 105, 116, 119, 132, 149, 172, 186, 186, 195, 197, 199, 215, 220, 220, 258, 258], "ζ = 3/8*": [64, 70, 73, 77, 87, 88, 92, 101, 114, 128, 131, 131, 149, 160, 184, 184, 193, 199, 200, 203, 209, 214, 269, 269], "ζ = 1/2": [75, 75, 77, 77, 88, 88, 92, 92, 122, 122, 140, 140, 151, 151, 181, 181, 195, 195, 201, 201, 207, 207, 274, 274]}, "(0, 0, ζ)": {"ζ = 0": [0, 0, 0, 71, 71, 74, 74, 88, 98, 98, 113, 140, 159, 182, 182, 184, 184, 205, 208, 208, 216, 241, 241, 322], "ζ = 1/8*": [11, 11, 14, 66, 66, 78, 78, 84, 98, 98, 116, 140, 159, 182, 182, 184, 184, 205, 208, 208, 216, 241, 241, 322], "ζ = 1/4*": [21, 21, 27, 58, 58, 76, 83, 83, 97, 97, 121, 138, 159, 182, 182, 184, 184, 205, 208, 208, 215, 241, 241, 324], "ζ = 3/8*": [31, 31, 40, 50, 50, 65, 87, 87, 95, 95, 127, 136, 159, 181, 181, 184, 184, 205, 208, 208, 215, 241, 241, 325], "ζ = 1/2": [41, 41, 41, 41, 49, 57, 88, 88, 95, 95, 130, 134, 159, 182, 182, 184, 184, 205, 208, 208, 215, 241, 241, 325]}}, "density_of_states": {"bin_width_cm-1": 20, "percent_of_modes": [0, 1, 6, 14, 12, 7, 9, 4, 3, 16, 13, 5, 6, 3, 0, 0, 0]}, "mean_frequency_cm-1": 147, "mean_frequency_by_element_cm-1": {"Ba": 97, "Mn": 157, "Sb": 113, "F": 221}, "debye_temperature_of_the_mean_frequency_K": 281, "widest_gap_cm-1": 8, "branch_groups": [{"branches": 12, "range_cm-1": [0, 140], "kinetic_energy_percent": {"Ba": 48, "Sb": 38, "Mn": 12}}, {"branches": 12, "range_cm-1": [148, 325], "kinetic_energy_percent": {"F": 48, "Mn": 38, "Sb": 12}}], "zero_point_energy_meV_per_atom": 27.3, "vibrational_free_energy_meV_per_atom": {"50 K": 26, "100 K": 22, "200 K": -1, "298 K": -34, "600 K": -180, "1000 K": -433}, "vibrational_entropy_J_per_K_mol_atoms": {"50 K": 4.8, "100 K": 13.9, "200 K": 27.9, "298 K": 37.2, "600 K": 54.2, "1000 K": 66.8}, "isochoric_heat_capacity_J_per_K_mol_atoms": {"50 K": 8.9, "100 K": 17.2, "200 K": 22.4, "298 K": 23.8, "600 K": 24.6, "1000 K": 24.8}, "isochoric_specific_heat_at_298_K_J_per_g_K": 0.285, "mean_on_site_force_constant_N_per_m": {"Ba": 88, "Mn": 87, "Sb": 108, "F": 56}, "rms_displacement_along_one_axis_at_298_K_Å": {"Ba": 0.098, "Mn": 0.103, "Sb": 0.096, "F": 0.112}, "rms_displacement_along_one_axis_at_0_K_Å": {"Ba": 0.039, "Mn": 0.048, "Sb": 0.039, "F": 0.066}, "rms_displacement_by_axis_at_298_K_Å": {"Ba": {"c": 0.108, "perpendicular to c": 0.092}, "Mn": {"c": 0.106, "perpendicular to c": 0.102}, "Sb": {"c": 0.099, "perpendicular to c": 0.095}, "F": {"c": 0.119, "perpendicular to c": 0.109}}}, "structure": {"origin_choice": 2, "cell": {"a": 4.459, "c": 9.727}, "sites": [["Ba", "2c", 0.25, 0.25, 0.3535], ["Mn", "2a", 0.75, 0.25, 0], ["Sb", "2c", 0.25, 0.25, 0.8338], ["F", "2b", 0.75, 0.25, 0.5]], "relaxed_in": "r²SCAN+rVV10", "starting_structure": "a calculated one from the Materials Project"}, "ground_state": {"method": "r²SCAN+rVV10", "program": "dft", "energy_above_hull_meV_per_atom": 0, "magnetic_order": "antiferromagnetic"}, "notes_on_the_results": {"notes": ["The zone's boundary is listed only where a wave doubles the cell. The softest mode there has 60% of its kinetic energy on Sb and 30% on Mn, and moves the atoms mostly perpendicular to c.", "The forces are those of its calculated antiferromagnetic order at 0 K."]}, "run_times": {"this_property": ["r²SCAN+rVV10 single point (8 atoms, 128 k-points, spin-polarised): 44 s on 4 vCPUs (AMD EPYC).", "r²SCAN+rVV10 single point, 23 runs (spin-polarised): from 15 s (8 atoms, 128 k-points) to 48 s (16 atoms, 64 k-points) on 16 vCPUs (AMD EPYC), summing to 12 min.", "PBEsol+U single point, 2 runs (8 atoms, spin-polarised): 10 s (75 k-points) and 23 s (196 k-points) on 4 vCPUs (AMD EPYC).", "PBEsol+U relaxation (8 atoms, 75 k-points, spin-polarised, 5 steps): 23 s on 4 vCPUs (AMD EPYC).", "PBEsol+U single point with band energies, 2 runs (8 atoms, 196 k-points, spin-polarised): 20 s (bands at 3 k-points) and 38 s (bands at 58 k-points) on 4 vCPUs (AMD EPYC).", "PBEsol+U DFPT permittivity and Born charges with their ground state (8 atoms, 128 k-points, 128-point k-mesh for the field's response in a reduced basis, 576-point k-mesh for the sum of the electric susceptibility, spin-polarised): 2.4 min on 16 vCPUs (AMD EPYC).", "phonopy, phonon spectrum and thermal properties from given force constants (8 atoms): 1 s on 4 vCPUs (AMD EPYC).", "phonopy, phonon density of states from given force constants (8 atoms): 1 s on 4 vCPUs (AMD EPYC).", "phonopy, phonon dispersion from given force constants (8 atoms): 1 s on 4 vCPUs (AMD EPYC).", "Together these used 3.9 vCPU-hours."]}}